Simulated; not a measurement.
{"formula": "CsNaMg2Sb2", "space_group": "P4mm", "property": "effective masses", "method": {"name": "r²SCAN+rVV10 without spin–orbit coupling or phonons, as the bare bands' conductivity masses, averaged over each edge's carriers at 300 K", "program": "The DFT code and BoltzTraP2 26.3.1", "known_error": "In our tests against HSE06 with spin–orbit coupling, r²SCAN's mean masses were 8% off for the electrons of 12 semiconductors and 13% off for the holes of nine, which were mostly too light."}, "notes": ["A carrier's mass is the harmonic mean over directions.", "The distance to the next band is the least at one k-point, among the states within 0.1 eV of the edge.", "Spin–orbit coupling on its heavy atoms can change the masses markedly.", "Spin–orbit coupling splits a degenerate valence top, and can make the holes' density-of-states mass lighter.", "The remaining notes are on the crystal's structure and ground state.", "The gap in r²SCAN+rVV10 is typically 20 to 30% too narrow, by our tests.", "With spin–orbit coupling a gap in r²SCAN+rVV10 is usually too narrow, so it needn't be nearer the real one than the gap without."], "values": {"electron_mass_mₑ": 0.21, "electron_masses_by_direction_mₑ": {"in the ab plane": 0.19, "along c": 0.27}, "electron_density_of_states_mass_mₑ": 0.2, "effective_density_of_conduction_states_at_300_K_per_cm3": 2.2e+18, "conduction_bottom_at": "Γ", "distance_to_the_next_conduction_band_eV": 0.58, "hole_mass_mₑ": 0.58, "hole_masses_by_direction_mₑ": {"in the ab plane": 0.4, "along c": 4.9}, "hole_density_of_states_mass_mₑ": 2.7, "effective_density_of_valence_states_at_300_K_per_cm3": 1.1e+20, "valence_top_at": "Z", "distance_to_the_next_valence_band_eV": 0.0}, "structure": {"cell": {"a": 4.727, "c": 9.102}, "sites": [["Cs", "1a", 0, 0, 0], ["Na", "1b", 0.5, 0.5, 0.3539], ["Mg", "2c", 0.5, 0, 0.6214], ["Sb", "1a", 0, 0, 0.4273], ["Sb", "1b", 0.5, 0.5, 0.7978]], "relaxed_in": "r²SCAN+rVV10", "starting_structure": "a calculated one from the Open Quantum Materials Database"}, "ground_state": {"method": "r²SCAN+rVV10", "program": "dft", "energy_above_hull_meV_per_atom": 36, "magnetic_order": "none"}, "notes_on_the_results": {"notes": ["Two bands meet at the valence top, to within 5 meV."]}, "run_times": {"this_property": ["r²SCAN+rVV10 single point with band energies, 2 runs (6 atoms, 75 k-points): 9 s (bands at 1 k-point) and 15 s (bands at 40 k-points) on 4 vCPUs (Intel Xeon).", "r²SCAN+rVV10 single point with band energies, 5 runs (6 atoms, 75 k-points): from 6 s (bands at 250 k-points) to 12 s (bands at 320 k-points) on 16 vCPUs, summing to 47 s.", "BoltzTraP2, band interpolation and Boltzmann transport (6 atoms, 3 bands, 666 irreducible k-points): 15 s on 4 vCPUs (AMD EPYC).", "Together these used 15 vCPU-minutes."]}}